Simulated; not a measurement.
{"formula": "In2O3", "space_group": "Pbca", "property": "elastic stiffness", "method": {"name": "r²SCAN, from the stresses under strains of about 1% with the atoms relaxed, at 0 K", "program": "dft", "known_error": "In our tests of r²SCAN on semiconductors and insulators without moments, the bulk modulus was typically 6% from the measured one (167 crystals), and the shear modulus 4%, mostly too high (57)."}, "notes": ["The constants are the independent ones, in Voigt's notation, with x along a and y in the plane of a and b.", "The first three moduli are a polycrystal's, as Hill's means of Reuss's and Voigt's bounds, and they give the sound speeds and the Debye temperature. The hydrostatic bulk modulus is a single crystal's, in the limit of zero pressure. The minimum conductivity is Cahill's estimate of what vibrations alone would carry in the same solid fully disordered, at high temperature, and isn't the crystal's.", "An elastically stable crystal can still have unstable vibrations.", "The remaining notes are on the crystal's structure and ground state.", "A real form can lie above another if it is made at high pressure or temperature. DFT can also misrank two forms, as r²SCAN puts rutile above anatase, and hcp Co above bcc.", "The gap of an oxide of Zn, Cd, In or tetravalent Sn in r²SCAN is often half the real one."], "caution": "The crystal's structure or ground state is in some doubt; see the notes after the results.", "values": {"bulk_modulus_GPa": 177, "shear_modulus_GPa": 71.8, "young_modulus_GPa": 190, "poisson_ratio": 0.32, "elastically_stable": true, "elastic_constants_GPa": {"C11": 298, "C12": 119, "C13": 143, "C22": 259, "C23": 126, "C33": 260, "C44": 77.3, "C55": 80.1, "C66": 61.9}, "density_g_per_cm3": 7.36, "hydrostatic_bulk_modulus_GPa": 176, "bulk_modulus_bounds_GPa": [176, 177], "shear_modulus_bounds_GPa": [71.3, 72.4], "universal_anisotropy_index": 0.08, "bulk_over_shear_modulus": 2.46, "young_moduli_along_x_y_z_GPa": [206, 187, 168], "linear_compressibilities_along_x_y_z_per_TPa": [1.56, 2.21, 1.92], "longitudinal_sound_speed_km_per_s": 6.08, "transverse_sound_speed_km_per_s": 3.13, "mean_sound_speed_km_per_s": 3.5, "debye_temperature_K": 449, "minimum_lattice_thermal_conductivity_W_per_m_K": 1.3}, "measured": ["Measured on In2O3 (phase not stated): Young's modulus 160.03 GPa (film, 298 K, crystallised by plasma bombardment at -800 V bias, on glass, 30 nm indentation depth, nanoindentation).", "Measured: bulk modulus 189 GPa (powder, synchrotron XRD in a diamond anvil cell).", "Measured on In2O3 (cubic, Ia-3): density 7.18 g/cm³ (298 K).", "Measured on In2O3 (Ia-3): density 7.2 g/cm³."], "structure": {"cell": {"a": 5.515, "b": 5.701, "c": 15.948}, "sites": [["In", "8c", 0.0001, 0.2026, 0.0707], ["In", "8c", 0.0025, 0.2432, 0.8182], ["O", "8c", 0.141, 0.1218, 0.2018], ["O", "8c", 0.1468, 0.6588, 0.5523], ["O", "8c", 0.2058, 0.5246, 0.8753]], "relaxed_in": "r²SCAN", "starting_structure": "a calculated one from the Materials Project"}, "ground_state": {"method": "r²SCAN", "program": "dft", "energy_above_hull_meV_per_atom": 32, "magnetic_order": "none"}, "notes_on_the_results": {"notes": ["The remaining notes are on the crystal's structure and ground state.", "The crystal lies 32 meV per atom above another structure of this formula, a measured one (COD 2310009) in space group Ia-3."]}, "run_times": {"this_property": ["r²SCAN relaxation in a fixed cell for the elastic constants, 7 runs (40 atoms, 36 k-points): from 16 s (1 step) to 37 s (4 steps) on 16 vCPUs (AMD EPYC), summing to 3.6 min."]}}